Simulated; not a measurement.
{"formula": "Cs6Au2I3Cl", "space_group": "C2/m", "property": "Bader charges", "method": {"name": "r²SCAN+rVV10, with Bader's analysis of the density", "program": "our DFT code", "known_error": "In our tests on over 100 crystals, our DFT code's and VASP's mean charges of an element differed by 0.01 e in the median, and by about 0.3 e at most, in perchlorates, where our DFT code's match a calculation with all the electrons."}, "notes": ["A Bader charge is not an oxidation state: in a salt it's usually smaller, and in an alloy it also counts how the atoms share the space.", "Our own script averages the atoms' charges, and gives any maximum of the density on a bond between two like atoms of a non-metal or metalloid to those atoms.", "The values leave out spin–orbit coupling.", "The remaining notes are on the crystal's structure and ground state.", "In our tests on compounds of Rh, Ir, Pd, Pt or Au with oxygen or a halogen, the gap in r²SCAN+rVV10 was typically 30 to 50% narrower than HSE06's, which may itself be too wide.", "With spin–orbit coupling a gap in r²SCAN+rVV10 is usually too narrow, so it needn't be nearer the real one than the gap without."], "structure": {"cell": {"a": 9.026, "b": 15.628, "c": 9.007, "beta": 109.5}, "sites": [["Cs", "4i", 0.2509, 0, 0.2289], ["Cs", "8j", 0.2379, 0.3371, 0.2256], ["Au", "4g", 0, 0.1658, 0], ["I", "2c", 0, 0, 0.5], ["I", "4h", 0, 0.3297, 0.5], ["Cl", "2b", 0, 0.5, 0]], "relaxed_in": "r²SCAN+rVV10", "starting_structure": "a calculated one from the Alexandria database"}, "values": {"mean_charges_e": {"Cs": 0.81, "Au": -0.79, "I": -0.8, "Cl": -0.86}, "mean_basin_volumes_Å3": {"Cs": 41.1, "Au": 51.7, "I": 62.7, "Cl": 41.2}}, "ground_state": {"method": "r²SCAN+rVV10", "program": "our DFT code", "energy_above_hull_meV_per_atom": 71, "magnetic_order": "none"}, "notes_on_the_results": {"notes": ["The basins leave out 3% of the cell, where the density is under 0.001 electrons per bohr³."]}, "run_times": {"this_property": ["Our DFT code, r²SCAN+rVV10 single point with Bader charges (12 atoms, 4×4×4 k-mesh): 27 s on 16 vCPUs (Intel Xeon)."]}}